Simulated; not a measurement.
{"formula": "C14H12N6S2", "space_group": "P-1", "property": "spin–orbit splittings at the band edges", "method": {"name": "r²SCAN with spin–orbit coupling", "program": "dft", "known_error": "In our tests on 11 semiconductors with no atom heavier than tellurium, r²SCAN's split-off energies were typically 5% under the measured ones (in Carrier and Wei, arXiv:cond-mat/0403409), while its gaps are usually too narrow, and its spin splittings have had only one test against measurement (Sakano et al., arXiv:1205.3005)."}, "notes": ["The bands, and so the gap, were made self-consistent with spin–orbit coupling, with no atom moved.", "The crystal has an inversion, which with time reversal keeps every level twofold, so no band's spins are split.", "Coordinates of k are in the reciprocal axes of the conventional cell.", "The remaining notes are on the crystal's structure and ground state.", "In a crystal of molecules, the gap in r²SCAN+rVV10 was typically 35 to 45% narrower than by G₀W₀ in our tests."], "structure": {"cell": {"a": 4.571, "b": 11.23, "c": 14.404, "alpha": 74.45, "beta": 83.4, "gamma": 81.28}, "sites": [["C", "2i", 0.023, 0.2226, 0.1899], ["C", "2i", 0.0426, 0.6481, 0.8374], ["C", "2i", 0.1003, 0.8458, 0.8599], ["C", "2i", 0.125, 0.6344, 0.3326], ["C", "2i", 0.2119, 0.1592, 0.2714], ["C", "2i", 0.2048, 0.8032, 0.5823], ["C", "2i", 0.2833, 0.7832, 0.9326], ["C", "2i", 0.2715, 0.2939, 0.8632], ["C", "2i", 0.2762, 0.1679, 0.8697], ["C", "2i", 0.336, 0.7013, 0.263], ["C", "2i", 0.3394, 0.6539, 0.953], ["C", "2i", 0.3488, 0.8288, 0.2498], ["C", "2i", 0.4519, 0.3263, 0.4958], ["C", "2i", 0.468, 0.3603, 0.7958], ["H", "2i", 0.0517, 0.408, 0.1996], ["H", "2i", 0.0589, 0.9468, 0.8401], ["H", "2i", 0.122, 0.5361, 0.3356], ["H", "2i", 0.1243, 0.1133, 0.9218], ["H", "2i", 0.1193, 0.3394, 0.9103], ["H", "2i", 0.1946, 0.8792, 0.2934], ["H", "2i", 0.2683, 0.4701, 0.5568], ["H", "2i", 0.3259, 0.2242, 0.2939], ["H", "2i", 0.387, 0.8336, 0.9718], ["H", "2i", 0.3761, 0.0859, 0.2529], ["H", "2i", 0.4876, 0.6017, 0.0079], ["H", "2i", 0.4707, 0.4586, 0.7896], ["N", "2i", 0.0531, 0.3108, 0.6112], ["N", "2i", 0.1589, 0.6868, 0.6115], ["N", "2i", 0.2204, 0.5868, 0.9067], ["N", "2i", 0.2418, 0.3815, 0.5497], ["N", "2i", 0.3574, 0.6119, 0.5671], ["N", "2i", 0.4632, 0.1067, 0.8144], ["S", "2i", 0.0039, 0.9255, 0.6233], ["S", "2i", 0.4999, 0.1676, 0.5061]], "relaxed_in": "r²SCAN+rVV10", "starting_structure": "a measured one from the Crystallography Open Database"}, "values": {"r²SCAN_gap_without_the_coupling_eV": 2.49, "r²SCAN_gap_with_the_coupling_eV": 2.49, "valence_top_at": "near k = (0.29, 0.42, 0.58)", "conduction_bottom_at": "near k = (0.11, 0.25, 0.56)", "valence_spin_splitting_meV": 0, "valence_spin_splitting_coefficient_α_eV_Å": 0, "conduction_spin_splitting_meV": 0, "conduction_spin_splitting_coefficient_α_eV_Å": 0}, "ground_state": {"method": "r²SCAN+rVV10", "program": "dft", "energy_above_hull_meV_per_atom": 275, "magnetic_order": "none"}, "notes_on_the_results": {"notes": ["Without the coupling, neither edge is a threefold level that lies clear of the other bands, so no split-off energy is given."]}, "run_times": {"this_property": ["r²SCAN single point, 2 runs (68 atoms): 9 s (16 k-points) and 20 s (64 k-points) on 16 vCPUs (AMD EPYC).", "r²SCAN single point with band energies, 3 runs (68 atoms, 16 k-points): from 18 s (bands at 15 k-points) to 81 s (bands at 54 k-points) on 16 vCPUs, summing to 2.0 min.", "r²SCAN+SOC single point with band energies (68 atoms, 16 k-points, with a search for the band edges over many further k-points): 38 s on 16 vCPUs (AMD EPYC).", "Together these used 50 vCPU-minutes."]}}